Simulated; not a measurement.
{"formula": "NdOF", "space_group": "R-3m", "property": "phonon spectrum", "method": {"name": "harmonic phonons by finite displacements in r²SCAN", "program": "Our DFT code for the forces and phonopy 4.13 for the interpolation, with our own scripts for the force constants and sums", "known_error": "In our tests of r²SCAN on insulators without moments, the highest optical frequency at Γ, without any longitudinal shift, was typically 1.3% from the measured one (91 crystals) and the entropy at 298 K 1.2% (62), with nine in ten within about 6 and 4%, but one soft polar mode was 30% too low."}, "notes": ["The force constants are from frozen waves at 8 distinct wavevectors, on a superlattice that is at least 15 Å across.", "The LO–TO splitting is from Born charges and ε∞ found by perturbation theory in our DFT code with r²SCAN.", "The optical frequencies at Γ are without the shift of the longitudinal modes.", "The sums over the modes are given whether or not the crystal survives to each temperature, and leave out anharmonicity and thermal expansion.", "The sums also lack the part of the 4f electrons that are held in the core.", "An instability between the calculated wavevectors could be missed, as could a weak one to a uniform strain.", "The Debye temperature is that of a Debye spectrum with the same mean frequency, and can lie far from the usual one, which rests on the sound waves.", "The dispersion's lines are in the reciprocal axes of the conventional cell, and run from Γ up to the wave that doubles the primitive cell. A point with * is interpolated, which is least sure for the lowest branches, and can make a real mode imaginary. At ζ = 0 the longitudinal modes have their shift for that direction.", "Wavevectors q are in the reciprocal axes of the conventional cell.", "Our tests of these vibrations against measurement had no crystal with a partly filled 4f shell in the core.", "The remaining notes are on the crystal's structure and ground state.", "Nd is calculated as trivalent, with its 4f electrons held in the core, so their moment and levels are left out. Its PAW file is pslibrary's, regenerated with an added f projector that was set by agreement with VASP.", "The gap in r²SCAN is usually too narrow, but the 4f levels that are left out, above all Pr's and Tb's, can really lie inside a wide gap, and make the real one narrower still."], "structure": {"cell": {"a": 3.967, "c": 19.748}, "sites": [["Nd", "6c", 0, 0, 0.242], ["O", "6c", 0, 0, 0.1216], ["F", "6c", 0, 0, 0.3698]], "relaxed_in": "r²SCAN", "starting_structure": "a measured one from the Crystallography Open Database"}, "values": {"has_imaginary_modes": false, "highest_frequency_cm-1": 554, "optical_frequencies_at_gamma_cm-1": [103, 103, 191, 216, 216, 231, 277, 277, 320, 388, 388, 432, 432, 437, 463], "highest_longitudinal_frequency_at_gamma_cm-1": 554, "frequencies_at_zone_boundary_cm-1": {"q = (0, 0, 3/2)": [58, 58, 91, 91, 115, 154, 218, 218, 272, 272, 319, 385, 391, 391, 430, 430, 435, 538], "q = (0, 1/2, 1)": [96, 101, 126, 129, 161, 197, 212, 225, 236, 288, 303, 319, 337, 365, 381, 426, 500, 533], "q = (1/2, 0, 1/2)": [100, 125, 138, 139, 185, 192, 213, 215, 238, 273, 279, 297, 341, 367, 396, 426, 499, 536]}, "dispersion_cm-1": {"(ζ, 0, 0)": {"ζ = 0": [0, 0, 0, 103, 103, 191, 216, 231, 277, 277, 291, 320, 388, 432, 432, 437, 463, 554], "ζ = 3/8*": [90, 103, 123, 153, 171, 179, 208, 215, 235, 278, 291, 315, 349, 359, 403, 429, 506, 534], "ζ = 3/4": [76, 83, 111, 124, 165, 180, 212, 215, 227, 291, 292, 307, 364, 389, 409, 430, 500, 545], "ζ = 9/8*": [60, 61, 94, 101, 125, 173, 216, 221, 262, 275, 306, 330, 387, 407, 420, 428, 482, 535], "ζ = 3/2": [96, 101, 126, 129, 161, 197, 212, 225, 236, 288, 303, 319, 337, 365, 381, 426, 500, 533]}, "(ζ, ζ, 0)": {"ζ = 0": [0, 0, 0, 103, 103, 191, 216, 231, 277, 277, 291, 320, 388, 432, 432, 437, 463, 554], "ζ = 1/6*": [80, 82, 121, 142, 166, 174, 210, 217, 224, 282, 290, 330, 361, 366, 411, 431, 510, 532], "ζ = 1/4": [101, 126, 130, 171, 179, 185, 189, 196, 229, 290, 292, 317, 338, 348, 391, 439, 515, 518], "ζ = 1/3*": [114, 119, 152, 171, 180, 186, 191, 216, 220, 286, 287, 300, 336, 356, 375, 444, 514, 516], "ζ = 1/2": [96, 101, 126, 129, 161, 197, 212, 225, 236, 288, 303, 319, 337, 365, 381, 426, 500, 533]}, "(0, 0, ζ)": {"ζ = 0": [0, 0, 0, 103, 103, 191, 216, 216, 277, 277, 320, 378, 388, 388, 432, 432, 437, 540], "ζ = 3/8*": [20, 20, 37, 102, 102, 188, 216, 216, 276, 276, 320, 380, 388, 388, 431, 431, 437, 540], "ζ = 3/4*": [38, 38, 72, 99, 99, 177, 217, 217, 274, 274, 319, 382, 390, 390, 431, 431, 436, 539], "ζ = 9/8*": [52, 52, 94, 94, 100, 163, 218, 218, 273, 273, 319, 384, 391, 391, 430, 430, 435, 538], "ζ = 3/2": [58, 58, 91, 91, 115, 154, 218, 218, 272, 272, 319, 385, 391, 391, 430, 430, 435, 538]}}, "density_of_states": {"bin_width_cm-1": 40, "percent_of_modes": [0, 3, 11, 9, 11, 15, 4, 12, 7, 9, 8, 1, 6, 5]}, "mean_frequency_cm-1": 274, "mean_frequency_by_element_cm-1": {"Nd": 148, "O": 406, "F": 268}, "debye_temperature_of_the_mean_frequency_K": 526, "widest_gap_cm-1": 0, "zero_point_energy_meV_per_atom": 51.0, "vibrational_free_energy_meV_per_atom": {"50 K": 51, "100 K": 49, "200 K": 38, "298 K": 18, "600 K": -83, "1000 K": -274}, "vibrational_entropy_J_per_K_mol_atoms": {"50 K": 1.4, "100 K": 5.9, "200 K": 15.6, "298 K": 23.4, "600 K": 39.4, "1000 K": 51.8}, "isochoric_heat_capacity_J_per_K_mol_atoms": {"50 K": 3.4, "100 K": 9.9, "200 K": 17.9, "298 K": 21.2, "600 K": 23.9, "1000 K": 24.6}, "isochoric_specific_heat_at_298_K_J_per_g_K": 0.354, "mean_on_site_force_constant_N_per_m": {"Nd": 227, "O": 164, "F": 86}, "rms_displacement_along_one_axis_at_298_K_Å": {"Nd": 0.064, "O": 0.076, "F": 0.09}, "rms_displacement_along_one_axis_at_0_K_Å": {"Nd": 0.031, "O": 0.054, "F": 0.06}, "rms_displacement_by_axis_at_298_K_Å": {"Nd": {"c": 0.065, "perpendicular to c": 0.064}, "O": {"c": 0.078, "perpendicular to c": 0.075}, "F": {"c": 0.086, "perpendicular to c": 0.091}}}, "measured": ["Measured: highest zone-centre phonon 431.6 cm⁻¹ (powder, 1.7 K, Raman)."], "ground_state": {"method": "r²SCAN", "program": "our DFT code", "energy_above_hull_meV_per_atom": 0, "magnetic_order_without_4f_moments": "none"}, "notes_on_the_results": {"notes": ["The zone's boundary is listed only where a wave doubles the cell. The softest mode there has 90% of its kinetic energy on Nd, and moves the atoms mostly perpendicular to c. Nd moves furthest.", "The spectrum has no gap wider than 6 cm⁻¹."]}, "run_times": {"this_property": ["Our DFT code, r²SCAN single point, 44 runs: from 7 s (6 atoms, 128 k-points) to 69 s (24 atoms, 32 k-points) on 4 vCPUs (AMD EPYC), summing to 29 min.", "Our DFT code, r²SCAN DFPT permittivity and Born charges with their ground state (6 atoms, 108 k-points): 31 s on 4 vCPUs (AMD EPYC).", "phonopy, phonon spectrum and thermal properties from given force constants (6 atoms): 2 s on 4 vCPUs (Intel Xeon).", "phonopy, phonon density of states from given force constants (6 atoms): 2 s on 4 vCPUs (Intel Xeon).", "phonopy, phonon dispersion from given force constants (6 atoms): 2 s on 4 vCPUs (Intel Xeon).", "Together these used 2.0 vCPU-hours."]}}